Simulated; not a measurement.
{"formula": "SrZn2Sb2", "space_group": "P-3m1", "property": "point defect", "of": {"defect": "Al on Zn's site"}, "method": {"name": "HSE06 supercell at one k-point, with the atoms held where r²SCAN+rVV10 left them after a search in PBEsol, and corrected for its size", "program": "VASP 6.6.1, with our DFT code for the band gap and the permittivities, and pydefect 0.10.1 for the correction", "known_error": "Twenty donors' levels were 0.13 eV from measured ones on average, but the eight deeper than 0.1 eV were 0.3 off and the worst 1.2; those tests had no host whose gap r²SCAN closes."}, "notes": ["Charges from +1 to −1 were calculated, in a supercell of 50 atoms whose images lie 10.9 Å apart. There, at one mean-value k-point, away from Γ, VASP relaxed ten defect structures with PBEsol, and then, with r²SCAN+rVV10, the best at each charge that the defect held. A relaxation stops, often at its first step in the second functional, once it is predicted to gain under 4 meV more in the first or 8 meV in the second, and that gain is counted. One that runs out of steps may have up to 50 meV left. The size correction (after Kumagai and Oba) uses a static permittivity of 18 to 21 by axis, from our DFT code's perturbation theory with r²SCAN. That functional gives this crystal next to no gap, so the permittivity is a rough one, from a coarse k-mesh that avoids the points of high symmetry.", "A shallow level's depth isn't the hybrid's own, since the model takes its mass and permittivity from the study in r²SCAN."], "caution": "Some of these results are doubtful; see the notes after them.", "structure": {"cell": {"a": 4.486, "c": 7.684}, "sites": [["Sr", "1a", 0, 0, 0], ["Zn", "2d", "1/3", "2/3", 0.3669], ["Sb", "2d", "1/3", "2/3", 0.729]], "relaxed_in": "r²SCAN+rVV10", "starting_structure": "a measured one from the Crystallography Open Database"}, "values": {"host_band_gap_eV": 0.38, "stable_charges": [1, 0], "transition_levels": [{"charges": "+1/0", "above_valence_band_eV": 0.38, "below_conduction_band_eV": 0.0, "kind": "shallow donor"}]}, "ground_state": {"method": "r²SCAN+rVV10", "program": "our DFT code", "energy_above_hull_meV_per_atom": 0, "magnetic_order": "none"}, "notes_on_the_results": {"notes": ["VASP then ran HSE06 on two of the defect's structures and on the perfect cell, with the atoms held. Those are the states that were stable in r²SCAN or might become so, and the hybrid hasn't tested any other charge. The valence-band top is the perfect cell's highest level, moved by r²SCAN's step from its k-point to the true top, and the gap of 0.4 eV is HSE06's by our DFT code. Spin–orbit coupling is left out, and may narrow that gap by up to a few tenths of an eV.", "As the Fermi level rises through the gap, the defect's charge goes from +1 to 0. (+1/0) is shallow: no deeper state of its electron was found, and a hydrogen-like model with a calculated band mass of 0.13 free-electron masses binds it by under 0.01 eV. No negative state was found to be stable in the gap.", "Counting from the valence-band top, the study from r²SCAN+rVV10's energies, in the same gap, has (+1/0) shallow, under 0.01 eV from the conduction-band bottom by a hydrogen-like model.", "At a charge of +1, it has 4 Sb at 2.71 Å, where Zn had 4 Sb at 2.69 to 2.78 Å.", "In HSE06 some of the charge is in a band at a charge of 0, so that state is left out.", "At a charge of −1 the extra electrons spread widely from each of the search's usual starting structures that settled in PBEsol, whose conduction band lies too low. So four distorted starting structures were relaxed again at a k-point where that band lies 0.62 eV higher. None gave a settled structure with those electrons localised in the gap. A DX centre isn't ruled out.", "These further numbers aren't settled. A state at a charge of 0 isn't counted, since some of the charge is in a band. If it is counted, then by HSE06's own states, at +1 and 0, (+1/0) lies 0.22 eV inside the conduction band. The energy of so spread an electron depends on the cell. At its one k-point, the perfect crystal's lowest empty level lies 0.50 eV above the conduction-band bottom, and the electron gains up to 0.10 eV by exchange with itself.", "With so narrow a gap in r²SCAN the bands are far from parabolic, so the band mass is rough, and so is a shallow level's depth. Only the nearest neighbours are listed, so longer bonds may be left out.", "In r²SCAN+rVV10 the crystal's bands meet or nearly do, so its step to the valence-band top is rough.", "The remaining notes are on the crystal's structure and ground state.", "Learned potentials relaxed some other structures of this formula and put them higher, and DFT didn't calculate them, so one may still be lower.", "The ground state's bands, in r²SCAN+rVV10, touch or overlap only slightly, and that functional can close a real gap."]}, "run_times": {"this_property": ["Our DFT code, r²SCAN single point, 2 runs (5 atoms): 6 s (75 k-points) and 9 s (847 k-points) on 4 vCPUs (AMD EPYC).", "Our DFT code, r²SCAN single point with band energies, 2 runs (5 atoms, 375 k-points): 7 s (bands at 9 k-points) and 15 s (bands at 203 k-points) on 4 vCPUs (AMD EPYC).", "Our DFT code, r²SCAN single point with band energies (5 atoms, 375 k-points, bands at 679 k-points): 8 s on 16 vCPUs (AMD EPYC).", "Our DFT code, HSE06 single point with band energies, 4 runs (5 atoms, 144 k-points): from 32 s (bands at 1 k-point) to 52 s (bands at 4 k-points) on 16 vCPUs (AMD EPYC), summing to 3.0 min.", "Our DFT code, r²SCAN single point with band energies (5 atoms, 196 k-points, bands at 4 k-points): 6 s on 4 vCPUs (AMD EPYC).", "Our DFT code, r²SCAN DFPT permittivity and Born charges with their ground state (5 atoms, 75 k-points): 2.4 min on 4 vCPUs (AMD EPYC).", "Our DFT code, r²SCAN DFPT Γ-point phonons with their ground state (5 atoms, 75 k-points): 4.7 min on 4 vCPUs (AMD EPYC).", "pydefect, finite-size charge corrections, 10 runs: 2 s each on 4 vCPUs (AMD EPYC), summing to 20 s.", "Its runs, timed or not, include those on the perfect crystal, and the semilocal search for the defect's structures."]}}